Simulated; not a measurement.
{"formula": "MoS2", "space_group": "P6_3/mmc", "property": "point defect", "of": {"defect": "Gd on Mo's site"}, "method": {"name": "DD-RSH-CAM supercell at one k-point, with the atoms relaxed from where r²SCAN+rVV10 left them after a search in PBEsol, and corrected for its size, with r²SCAN+rVV10's changes of energy in a larger supercell of 114 atoms, with the 4f electrons of Gd held in the core, as many as Gd³⁺ has", "program": "VASP 6.6.1, with our DFT code for the band gap and the permittivities, and pydefect 0.10.1 for the correction", "known_error": "This sort of defect wasn't checked systematically, but donors' levels deeper than 0.1 eV were 0.4 eV from measured ones on average, and anion vacancies' 0.2 eV; any level at which the 4f shell of Gd gains or loses an electron is missing, and so is any charge that needs one; those tests had no larger supercell and no relaxation in the hybrid. This method failed a later check on impurities of many sorts, though it would have passed without the cases in Ge. It missed 6 of 24 measured levels, and we allowed at most a fifth. With each missed one put at a band edge, it was off by 19% of the gap on average, and a guess of mid-gap by 28%. That leaves out 82 more, which it hadn't settled or hadn't been run for. Of the 17 in hosts other than Ge it missed 3, and was off by 14%, against that guess's 25%."}, "notes": ["Charges from +1 to −1 were calculated, in a supercell of 54 atoms whose images lie 9.5 Å apart. There, at one mean-value k-point, away from Γ, VASP relaxed 13 defect structures with PBEsol, and then, with r²SCAN+rVV10, the best at each charge that the defect held. A relaxation stops, often at its first step in the second functional, once it is predicted to gain under 4 meV more in the first or 8 meV in the second, and that gain is counted. One that runs out of steps may have up to 50 meV left. The size correction (after Kumagai and Oba) uses a static permittivity of 5.8 to 14.8 by axis.", "The 4f electrons of Gd are held in the core, so any band edge, level or trapping that they would bring is left out."], "caution": "Some of these results are doubtful; see the notes after them.", "values": {"host_band_gap_eV": 1.47, "stable_charges": [0, -1], "further_charges_may_be_stable": true, "transition_levels": [{"charges": "0/-1", "above_valence_band_eV": 0.1, "below_conduction_band_eV": 1.38}]}, "structure": {"cell": {"a": 3.173, "c": 12.435}, "sites": [["Mo", "2c", "1/3", "2/3", 0.25], ["S", "4f", "1/3", "2/3", 0.6249]], "relaxed_in": "r²SCAN+rVV10", "starting_structure": "a measured one from the Crystallography Open Database"}, "ground_state": {"method": "r²SCAN+rVV10", "program": "our DFT code", "energy_above_hull_meV_per_atom": 0, "magnetic_order": "none"}, "notes_on_the_results": {"notes": ["VASP then relaxed the perfect cell and three of the defect's structures in DD-RSH-CAM, on the same lattice but without dispersion forces. The perfect cell's atoms moved by up to 0.02 Å, which gained 0.23 eV, and the defect's structures were given the same moves beforehand. The valence-band top is the perfect cell's highest level, moved by r²SCAN's step from its k-point to the true top. The gap of 1.47 eV is DD-RSH-CAM's by our DFT code on r²SCAN's structure, less the 0.01 eV by which relaxing narrowed it at the cell's k-point. DD-RSH-CAM's share of exact exchange falls from 100% at short range to 8% at long range, which is the inverse of the crystal's electronic permittivity, and is half way between at 0.3 Å. Where a band edge is made of d levels whose shell isn't full, DD-RSH-CAM's gap can be far too wide: by 1 to 3 eV in the monoxides from MnO to NiO (Liu et al., 2020, J. Phys.: Condens. Matter 32, 015502). In our tests it is 0.7 eV too wide in TiO₂, whose shell is empty, and in LiCoO₂, whose cobalt has no moment, it is 6.5 eV where HSE06 gives 4.2.", "With r²SCAN+rVV10, VASP also relaxed the states that are stable or nearly so in a larger supercell, of 114 atoms whose images lie 13.8 Å apart, and corrected them likewise. That changed their energies by −0.40 eV at 0 and −0.50 eV at −1. DD-RSH-CAM wasn't run in that cell, and its energies at those charges are given the same changes.", "As the Fermi level rises through the gap, the defect's charge goes from 0 to −1. (0/−1) lies 0.10 eV above the valence-band top and 1.38 eV below the conduction-band bottom. No positive state was found to be stable in the gap.", "Counting from the valence-band top, the study from r²SCAN+rVV10's energies, in HSE06's gap of 1.5 eV, has (0/−1) at 0.16 eV. That puts (0/−1) 1.32 eV below HSE06's conduction-band bottom.", "At a charge of −1, it has 6 S at 2.59 Å, where Mo had 6 S at 2.39 Å. At a charge of 0, with one unpaired electron and 85% of the atoms' spin on six Mo, it has 6 S at 2.57 to 2.60 Å, where Mo had 6 S at 2.39 Å.", "The defect's own relaxation in DD-RSH-CAM gained 0.00 eV at +1, 0.00 eV at 0 and 0.00 eV at −1.", "No charge more negative than −1 was calculated, though it may reach one, so a level may be missing. This Gd has three valence electrons fewer than the Mo that it replaces, so the defect could take electrons as far as a charge of −3, and may well have further acceptor levels. At a charge of −1 the larger supercell changed the energy by far more than is usual, so the two cells may have relaxed to different structures, and the energies and levels there are less sure. Only the nearest neighbours are listed, so longer bonds may be left out.", "In r²SCAN another spin lay about as low at a charge of −1. The hybrid wasn't run with that spin, so such a charge may be more stable than it seems here.", "The functionals r²SCAN+rVV10, HSE06 and DD-RSH-CAM agree that this defect can turn negative (an acceptor level), and that it is stable at a charge of 0 and −1. A level counts here however deep it is, and needn't dope the crystal. Further charges may be stable in each. The one level that can be compared is (0/−1): r²SCAN+rVV10, HSE06 and DD-RSH-CAM put it 11%, 7% and 7% of the way up their gaps, and differ by 4% of the gap. These results aren't independent: each hybrid starts from r²SCAN+rVV10's structures and spins and tries no other charge, and r²SCAN+rVV10 takes HSE06's band edges.", "Across a series of dopants on Mo's site in this crystal, r²SCAN+rVV10, HSE06 and DD-RSH-CAM agree on the trend of the levels that all three give as values. Among 20 dopants, 224 pairs of those levels have the same charges and lie at least 5% of the gap apart in some functional, and all three put 224 of these pairs in the same order. That leaves out any level that one of them doesn't settle, on which they may agree less. On whether a dopant can turn positive, negative, both or neither anywhere in the gap, they agree for 19 of the 20 whose stable charges all three give.", "The remaining notes are on the crystal's structure and ground state.", "At its size, the gap in r²SCAN+rVV10 is typically 20 to 40% too narrow, by our tests, and can be under half the real one."]}, "run_times": {"this_property": ["Our DFT code, r²SCAN DFPT permittivity and Born charges with their ground state (6 atoms, 243 k-points, further k-points of its own for the field's response): 32 s on 4 vCPUs (Intel Xeon).", "Our DFT code, RPA@r²SCAN dielectric matrix at one q-point with its ground state (6 atoms, 9 k-points, 973 empty bands, 150 eV screening cutoff): 5 s on 16 vCPUs (AMD EPYC).", "Our DFT code, DD-RSH-CAM single point (6 atoms, 243 k-points): 16 s on 16 vCPUs (AMD EPYC).", "Our DFT code, DD-RSH-CAM's screened stand-in single point with band energies (6 atoms, 243 k-points, bands at 4 k-points): 43 s on 16 vCPUs (AMD EPYC).", "Our DFT code, r²SCAN single point, 2 runs (6 atoms): 4 s (98 k-points) and 9 s (432 k-points) on 4 vCPUs (Intel Xeon).", "Our DFT code, r²SCAN single point with band energies, 4 runs (6 atoms): from 7 s (98 k-points, bands at 8 k-points) to 11 s (98 k-points, bands at 79 k-points) on 4 vCPUs (Intel Xeon), summing to 34 s.", "Our DFT code, HSE06 single point with band energies (6 atoms, 243 k-points, bands at 4 k-points): 47 s on 16 vCPUs (Intel Xeon).", "Our DFT code, r²SCAN DFPT Γ-point phonons, permittivity and Born charges with their ground state (6 atoms, 243 k-points, further k-points of its own for the field's response): 12 s on 16 vCPUs (Intel Xeon).", "pydefect, finite-size charge corrections, 17 runs: 2 to 3 s each on 4 vCPUs (Intel Xeon), summing to 36 s.", "Its runs, timed or not, include those on the perfect crystal, and the semilocal search for the defect's structures."]}}